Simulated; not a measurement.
{"material": "amorphous SiO₂/largely crystalline HfO₂ with an oxide layer of 75% Dy and 25% Nb", "family": "dipole layers between amorphous silica and largely crystalline hafnia", "design": {"dopant": "Dy", "codopant": "Nb", "share": 25}, "added_cations_1e14_per_cm2": {"Dy": 5.44, "Nb": 1.81}, "method": "Learned potentials made this structure. NEP89 quenched the two films, and PET-MAD relaxed them, and then, with every mass set to 25 u, melted the middle of the stack at 5000 K, held it at 3200 K for 4.5 ps, cooled it to 1400 K in 9 ps and then to 100 K, and relaxed it. r²SCAN in our DFT code at 500 eV (PAW, Γ point, dipole correction) then relaxed it for up to 12 steps, towards 0.12 eV/Å. Atoms tagged 0 stayed where the potentials put them, and those tagged 2 moved as one body. The undoped stacks' and crystalline oxides' values were calculated beforehand in our DFT code, with the same PAW files. A threshold shift is the vacuum step of a blank, which is the same stack with a layer of HfO₂, less this stack's. The learned potential is poor for open 4f shells, so it melted Y in place of Dy, and only the DFT relaxation tells the two apart. There Dy is trivalent, with its 4f electrons held in the core, so their levels are left out of the gap.", "check_against_measurements": "This method missed its check: for six elements, differences between mean shifts were 0.32 V off, where 0.25 was allowed and predicting no change gives 0.44. That supports a large change's direction, and not its size. The other quantities are unchecked. Measured with Dy alone, in other stacks: about −0.25 V from a 1 nm cap, of which an unknown share reached the interface (Van Elshocht et al., Journal of Vacuum Science and Technology B 27, 209, 2009). No measured shift was compared for Nb.", "limits": "There is no silicon channel, gate metal or fixed charge, and the layer was put at the interface by hand. The potentials have no explicit long-range electrostatics. PET-MAD's energies favour large dipoles more than r²SCAN's do, so it probably exaggerates differences between layers. The slab's free faces can set its gap. The melt's height is fixed by an assumed volume for each oxide, which the added thickness mostly repeats.", "note": "This is one small glass. Its step scatters from glass to glass by 0.6 to 1.2 V, depending on the layer, so only the mean of many is a prediction. A state's shares are as our DFT code divides it among the atoms, and another division would give other shares.", "caution": "Some of these results are doubtful; see the notes after them.", "zero_of_the_shifts": "The blank only adds HfO₂ to HfO₂, which should shift nothing, yet its vacuum step lies 0.26 ± 0.05 V from that of the stack with no layer, for an unknown cause. So the zero of these shifts is unsure by about that much, and those from the blank were mostly more negative than the measured ones.", "threshold_shift_of_all_cells_V": {"mean": -0.32, "standard_error": 0.066, "cells": 128, "mean_from_the_stack_with_no_layer": -0.056}, "r2SCAN": {"vacuum_step_hafnia_less_silica_eV": -1.253, "slab_gap_eV": 4.02, "highest_filled_state_shares": {"Si": 0.0, "O": 0.94, "Hf": 0.02, "Nb": 0.0, "Dy": 0.03}, "lowest_empty_state_shares": {"Si": 0.0, "O": 0.39, "Hf": 0.6, "Nb": 0.0, "Dy": 0.0}, "threshold_shift_V": -0.165, "largest_force_left_eV_per_angstrom": 0.077, "dopants": {"Dy": {"effective_coordination_number": 5.5, "oxygen_bond_angstrom": 2.271, "share_of_its_oxygens_on_Si": 0.37, "share_of_its_oxygens_on_Hf": 0.48}, "Nb": {"effective_coordination_number": 4.12, "oxygen_bond_angstrom": 1.888, "share_of_its_oxygens_on_Si": 0.3, "share_of_its_oxygens_on_Hf": 0.4}}, "Si_O_Si_bridges": 43, "oxygens_on_one_Si": 10, "O_O_bonds": 0}, "structure_from_the_learned_potentials": {"cell_angstrom": [10.5, 10.5, 29.0], "elements": "Si O O Si Si Si Si O O Si Si O Si O O O O O O Si O O Si O O O O Si O Si O Si O O O O O O Si O O O Si O Si O Si Si O Si O Si Si O O Si O O O O O O O Si O Si O O O O O O O O O Hf Hf Hf O O O Hf O Hf O Hf O Hf Hf Hf O O O Hf O O Hf Hf O O Hf Hf O O O Hf O O Hf O O Hf O O O O O Hf Hf O O Hf O O Hf O O Hf Hf O O O O O O O O O O O Hf O O O O Nb Dy O O O Dy Dy O O O Nb Dy O O O O O Dy Dy O O", "tags": "0001100000110101011101100110010111110111010011111000110111100100101010101212122222122221221121121121212111221112112121221122122221112112112111221111111111111111111111", "positions_angstrom": [[0.76, 0.581, 5.836], [4.452, 4.374, 8.002], [8.65, 3.185, 6.725], [3.777, 3.88, 12.025], [10.434, 4.322, 10.368], [4.683, 7.5, 6.536], [5.706, 1.906, 5.929], [0.191, 9.733, 6.543], [2.17, 0.05, 5.184], [8.631, 1.666, 6.136], [6.339, 6.948, 10.435], [4.713, 7.048, 10.282], [9.533, 9.768, 7.686], [9.999, 3.59, 14.039], [4.379, 6.017, 5.923], [1.051, 3.102, 10.618], [1.183, 1.844, 6.762], [1.356, 0.492, 10.905], [9.294, 4.097, 11.495], [7.99, 0.658, 12.524], [5.341, 3.475, 5.664], [5.424, 10.121, 9.493], [6.257, 5.199, 12.853], [3.704, 10.429, 7.439], [3.813, 7.754, 7.892], [4.824, 9.385, 12.253], [0.472, 5.87, 10.689], [9.352, 4.511, 7.329], [2.787, 3.875, 6.026], [2.399, 5.011, 15.923], [4.206, 8.718, 5.545], [8.822, 3.636, 12.951], [10.138, 10.136, 9.131], [7.665, 4.702, 13.54], [8.046, 2.239, 12.847], [6.754, 0.507, 11.484], [7.197, 1.58, 5.386], [6.818, 8.403, 10.934], [3.286, 4.303, 9.081], [6.603, 5.657, 11.349], [8.646, 0.603, 7.379], [4.077, 3.948, 10.415], [1.56, 3.396, 6.973], [2.054, 3.38, 8.518], [3.386, 7.167, 9.342], [3.35, 3.876, 15.353], [0.994, 7.331, 11.181], [2.27, 1.836, 10.679], [2.33, 7.881, 10.348], [7.62, 7.162, 7.684], [9.89, 1.242, 5.143], [4.726, 0.668, 8.469], [5.86, 9.74, 11.06], [3.056, 2.386, 12.056], [8.622, 8.436, 7.681], [10.459, 10.14, 10.718], [7.121, 6.636, 9.094], [3.504, 1.41, 9.569], [3.142, 5.267, 12.426], [9.582, 4.357, 8.925], [0.354, 4.46, 6.694], [10.442, 8.538, 11.023], [4.675, 0.869, 5.209], [4.265, 4.461, 6.378], [9.346, 0.267, 11.708], [3.661, 10.243, 5.814], [2.641, 5.772, 9.086], [8.454, 5.859, 7.1], [1.443, 7.465, 12.746], [5.608, 1.663, 7.546], [5.257, 3.852, 12.884], [6.298, 7.531, 6.797], [2.44, 5.137, 19.917], [6.592, 1.484, 23.855], [7.698, 8.518, 19.664], [5.154, 1.483, 22.329], [6.018, 1.455, 18.169], [10.409, 4.978, 22.325], [6.266, 10.232, 22.042], [9.037, 4.977, 23.793], [3.74, 6.738, 21.849], [10.404, 1.482, 22.326], [9.972, 3.298, 18.197], [5.151, 8.484, 22.334], [3.738, 10.236, 21.846], [7.739, 10.231, 23.427], [8.998, 3.223, 21.841], [3.814, 6.68, 19.741], [7.742, 6.731, 23.427], [7.742, 3.228, 23.425], [3.468, 8.802, 14.596], [7.62, 6.633, 17.944], [3.781, 8.488, 23.807], [0.958, 4.867, 18.504], [7.667, 5.038, 19.882], [8.992, 6.733, 21.842], [3.743, 10.027, 19.687], [8.644, 10.314, 19.716], [1.34, 8.483, 23.854], [10.168, 4.938, 20.188], [2.489, 6.733, 23.431], [8.598, 3.217, 19.732], [6.275, 3.231, 22.034], [10.086, 1.477, 20.114], [10.217, 8.53, 20.2], [3.673, 3.39, 19.673], [1.026, 3.23, 22.034], [6.598, 4.979, 23.854], [0.651, 1.49, 18.304], [7.497, 0.045, 17.867], [8.193, 8.547, 16.375], [2.491, 3.231, 23.428], [4.789, 3.319, 18.013], [2.001, 2.93, 18.72], [1.018, 6.733, 22.041], [4.799, 8.429, 20.342], [1.016, 10.234, 22.04], [8.86, 6.718, 19.659], [2.487, 10.234, 23.431], [9.033, 8.483, 23.797], [5.663, 8.386, 16.002], [6.706, 8.568, 17.757], [3.782, 1.483, 23.803], [3.747, 3.229, 21.845], [6.285, 5.032, 18.26], [6.267, 6.734, 22.043], [1.345, 4.98, 23.854], [10.403, 8.484, 22.327], [5.158, 4.98, 22.33], [10.494, 6.721, 18.358], [8.768, 4.822, 16.337], [2.7, 8.161, 18.928], [8.988, 10.234, 21.84], [5.01, 4.96, 20.112], [4.593, 1.474, 19.97], [6.593, 8.482, 23.857], [5.103, 6.893, 18.217], [9.992, 10.185, 18.11], [1.34, 1.486, 23.855], [7.457, 1.445, 19.979], [0.799, 8.636, 18.417], [2.761, 5.663, 17.433], [3.786, 4.982, 23.799], [9.032, 1.478, 23.8], [2.477, 6.381, 15.011], [0.79, 7.952, 14.631], [3.589, 7.694, 16.532], [1.973, 0.035, 18.86], [5.721, 6.451, 13.693], [0.015, 9.564, 14.467], [7.743, 6.527, 15.519], [5.338, 9.974, 14.578], [8.238, 2.152, 15.721], [5.493, 1.248, 16.126], [9.872, 6.883, 14.714], [9.649, 3.306, 15.927], [8.99, 0.015, 15.84], [1.36, 8.359, 16.509], [7.238, 3.162, 18.178], [6.095, 5.117, 16.262], [5.019, 10.005, 18.208], [7.591, 10.366, 13.89], [5.345, 3.324, 15.434], [3.706, 7.332, 12.971], [0.943, 4.444, 16.383], [0.221, 1.57, 16.382]]}, "structure_after_r2SCAN": {"cell_angstrom": [10.5, 10.5, 29.0], "elements": "Si O O Si Si Si Si O O Si Si O Si O O O O O O Si O O Si O O O O Si O Si O Si O O O O O O Si O O O Si O Si O Si Si O Si O Si Si O O Si O O O O O O O Si O Si O O O O O O O O O Hf Hf Hf O O O Hf O Hf O Hf O Hf Hf Hf O O O Hf O O Hf Hf O O Hf Hf O O O Hf O O Hf O O Hf O O O O O Hf Hf O O Hf O O Hf O O Hf Hf O O O O O O O O O O O Hf O O O O Nb Dy O O O Dy Dy O O O Nb Dy O O O O O Dy Dy O O", "tags": "0001100000110101011101100110010111110111010011111000110111100100101010101212122222122221221121121121212111221112112121221122122221112112112111221111111111111111111111", "positions_angstrom": [[0.76, 0.581, 5.836], [4.452, 4.374, 8.002], [8.65, 3.185, 6.725], [3.788, 3.809, 12.004], [10.444, 4.285, 10.346], [4.683, 7.5, 6.536], [5.706, 1.906, 5.929], [0.191, 9.733, 6.543], [2.17, 0.05, 5.184], [8.631, 1.666, 6.136], [6.32, 6.901, 10.418], [4.687, 7.029, 10.297], [9.533, 9.768, 7.686], [10.028, 3.444, 13.917], [4.379, 6.017, 5.923], [1.052, 3.056, 10.6], [1.183, 1.844, 6.762], [1.378, 0.441, 10.889], [9.281, 4.047, 11.435], [7.98, 0.607, 12.453], [5.341, 3.475, 5.664], [5.414, 10.072, 9.45], [6.263, 5.114, 12.795], [3.704, 10.429, 7.439], [3.813, 7.754, 7.892], [4.824, 9.339, 12.196], [0.477, 5.836, 10.653], [9.352, 4.511, 7.329], [2.787, 3.875, 6.026], [2.457, 4.846, 15.77], [4.206, 8.718, 5.545], [8.82, 3.553, 12.878], [10.158, 10.121, 9.118], [7.688, 4.641, 13.467], [7.984, 2.191, 12.769], [6.764, 0.458, 11.395], [7.197, 1.58, 5.386], [6.816, 8.348, 10.918], [3.294, 4.283, 9.082], [6.584, 5.581, 11.288], [8.646, 0.603, 7.379], [4.093, 3.896, 10.396], [1.56, 3.396, 6.973], [2.054, 3.38, 8.518], [3.378, 7.157, 9.324], [3.401, 3.721, 15.169], [0.986, 7.305, 11.116], [2.271, 1.794, 10.659], [2.287, 7.893, 10.261], [7.62, 7.162, 7.684], [9.89, 1.242, 5.143], [4.726, 0.668, 8.469], [5.86, 9.691, 11.007], [3.058, 2.33, 12.03], [8.622, 8.436, 7.681], [10.473, 10.11, 10.703], [7.087, 6.61, 9.067], [3.514, 1.394, 9.55], [3.155, 5.193, 12.383], [9.582, 4.357, 8.925], [0.354, 4.46, 6.694], [10.423, 8.508, 11.011], [4.675, 0.869, 5.209], [4.265, 4.461, 6.378], [9.361, 0.263, 11.669], [3.661, 10.243, 5.814], [2.653, 5.752, 9.09], [8.454, 5.859, 7.1], [1.497, 7.399, 12.655], [5.608, 1.663, 7.546], [5.283, 3.758, 12.832], [6.298, 7.531, 6.797], [2.494, 4.902, 19.753], [6.624, 1.248, 23.674], [7.752, 8.302, 19.493], [5.186, 1.247, 22.148], [6.064, 1.24, 18.025], [10.442, 4.742, 22.144], [6.298, 9.996, 21.861], [9.069, 4.741, 23.612], [3.772, 6.502, 21.669], [10.436, 1.246, 22.145], [10.032, 3.065, 18.032], [5.184, 8.248, 22.154], [3.77, 10.0, 21.666], [7.771, 9.995, 23.246], [9.03, 2.987, 21.661], [3.868, 6.448, 19.551], [7.774, 6.495, 23.246], [7.775, 2.992, 23.244], [3.456, 8.675, 14.51], [7.682, 6.434, 17.771], [3.813, 8.252, 23.626], [1.02, 4.648, 18.343], [7.728, 4.826, 19.705], [9.024, 6.497, 21.662], [3.79, 9.793, 19.518], [8.687, 10.099, 19.544], [1.372, 8.247, 23.673], [10.216, 4.698, 20.011], [2.521, 6.497, 23.251], [8.653, 2.997, 19.562], [6.307, 2.995, 21.853], [10.131, 1.25, 19.939], [10.257, 8.304, 20.032], [3.728, 3.167, 19.486], [1.058, 2.994, 21.853], [6.63, 4.743, 23.674], [0.71, 1.265, 18.135], [7.544, -0.162, 17.7], [8.227, 8.352, 16.205], [2.523, 2.994, 23.247], [4.842, 3.101, 17.819], [2.064, 2.7, 18.539], [1.05, 6.496, 21.86], [4.844, 8.192, 20.161], [1.048, 9.998, 21.86], [8.918, 6.506, 19.478], [2.519, 9.998, 23.25], [9.065, 8.247, 23.616], [5.684, 8.226, 15.864], [6.751, 8.358, 17.592], [3.814, 1.247, 23.622], [3.78, 2.993, 21.665], [6.358, 4.825, 18.095], [6.299, 6.498, 21.863], [1.378, 4.744, 23.673], [10.435, 8.247, 22.146], [5.19, 4.744, 22.149], [10.565, 6.506, 18.205], [8.865, 4.64, 16.244], [2.767, 7.944, 18.736], [9.021, 9.997, 21.659], [5.065, 4.735, 19.924], [4.636, 1.252, 19.796], [6.625, 8.246, 23.676], [5.172, 6.682, 18.045], [10.036, 9.971, 17.934], [1.372, 1.25, 23.675], [7.496, 1.217, 19.822], [0.854, 8.439, 18.274], [2.838, 5.465, 17.288], [3.818, 4.746, 23.618], [9.064, 1.242, 23.619], [2.518, 6.238, 14.894], [0.822, 7.817, 14.519], [3.622, 7.528, 16.413], [2.009, -0.196, 18.721], [5.726, 6.369, 13.618], [0.018, 9.409, 14.327], [7.839, 6.324, 15.39], [5.355, 9.832, 14.491], [8.277, 1.989, 15.581], [5.536, 1.045, 15.993], [9.936, 6.706, 14.574], [9.71, 3.109, 15.804], [9.011, -0.16, 15.703], [1.399, 8.21, 16.378], [7.289, 2.941, 18.03], [6.19, 4.897, 16.105], [5.067, 9.792, 18.052], [7.599, 10.274, 13.792], [5.383, 3.125, 15.314], [3.743, 7.258, 12.878], [1.015, 4.249, 16.236], [0.27, 1.365, 16.218]]}, "notes_on_the_results": {"known_limit": "Where our DFT code holds a lanthanide's 4f shell in the core, it uses pslibrary's PAW files with an added f projector. That projector was set by agreement with VASP, so a repeat in VASP isn't wholly independent. "}, "run_times": ["melt and quench of 2 cells with the learned potential PET-MAD, 64 runs (166 atoms): 2,020 to 5,031 s each on 4 vCPUs (AMD EPYC, Intel Xeon).", "r²SCAN relaxation in our DFT code, 128 runs (166 atoms): 117 to 952 s each on 16 vCPUs (AMD EPYC, Intel Xeon).", "HSE06 single point in our DFT code, 4 runs (166 atoms): 514 to 1,185 s each on 16 vCPUs (AMD EPYC, Intel Xeon)."]}